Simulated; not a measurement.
{"formula": "LiCa2PaTe4", "space_group": "P2/m", "property": "relaxed structure and formation energy", "method": {"name": "r²SCAN+rVV10", "program": "dft", "known_error": "On compounds of Pa to Cm in our tests, with or without rVV10, it missed over 50 measured formation enthalpies by 0.07 to 0.08 eV per atom and 147 volumes by 2.2% on average. Its competing phases and elements may have used any of our builds. Put on one zero, their energies agreed within 0.13 meV per atom in nine of ten, but about one magnetic run in fifty ended in another state."}, "notes": ["A learned potential took the relaxation's first steps, and DFT finished it. No distortion of lower symmetry was looked for, except any that an order of spins or orbitals brings, so the crystal may be unstable against one.", "The values with spin–orbit coupling rest on a further run, with no atom moved and the spins started along c. All the others leave it out. With Pa to Cm we haven't tested the coupling's effect on the formation energy against measurement, and it can differ much between functionals and between programs.", "The hull is built from a list of measured and predicted phases of these elements, in the same method. Most of those were relaxed by a learned potential and then loosely by DFT, which in a few left the potential's cell as it was.", "In our tests the cohesive energies of Th to Cm missed by up to 1 eV per atom.", "A label such as Ca1 counts that element's sites, in the structure's order.", "The formation energy is relative to bcc Li, fcc Ca, tetragonal Pa and trigonal Te.", "Our list of phases has no other structure of this formula, so none was compared.", "Few compounds of Pa have been made, so a missing competing phase is likelier than usual.", "A partly filled 5f shell has several states in r²SCAN, and a calculation can end in one that is up to 0.1 eV per atom above the lowest, with another gap and another ranking of the magnetic orders. In our tests, r²SCAN's volumes for metals with moments on uranium, plutonium or americium ran from 6% too small to 15% too large.", "Protactinium has no stable isotope, so this crystal is radioactive.", "r²SCAN+rVV10 can give a metal moments that are too large, or that the real one lacks, and can choose the wrong order."], "caution": "Some of these results are doubtful; see the notes after them.", "structure": {"cell": {"a": 7.728, "b": 4.365, "c": 7.69, "beta": 108.46}, "sites": [["Li", "1a", 0, 0, 0], ["Ca", "1e", 0.5, 0.5, 0], ["Ca", "1g", 0.5, 0, 0.5], ["Pa", "1f", 0, 0.5, 0.5], ["Te", "2m", 0.2477, 0, 0.7555], ["Te", "2n", 0.2431, 0.5, 0.2455]], "relaxed_in": "r²SCAN+rVV10", "before_relaxation": {"source": "a calculated one from the Alexandria database", "space_group": "P2/m", "cell": {"a": 7.706, "b": 4.372, "c": 7.717, "beta": 108.63}, "sites": [["Li", "1a", 0, 0, 0], ["Ca", "1e", 0.5, 0.5, 0], ["Ca", "1g", 0.5, 0, 0.5], ["Pa", "1f", 0, 0.5, 0.5], ["Te", "2m", 0.2441, 0, 0.7534], ["Te", "2n", 0.2388, 0.5, 0.2452]]}}, "values": {"formation_energy_eV_per_atom": -1.438, "energy_above_hull_meV_per_atom": 56, "cohesive_energy_eV_per_atom": 4.3, "band_gap_eV": 0.0, "states_at_fermi_level_per_eV_per_atom": 0.22, "unenhanced_sommerfeld_coefficient_mJ_per_K2_per_mol_of_atoms": 0.52, "density_g_per_cm3": 5.59, "volume_Å3_per_atom": 30.76, "magnetic_order": "antiferromagnetic", "kind_of_order_is_decided_in_this_method": true, "net_moment_μB_per_formula_unit": 0.0, "formation_energy_with_spin_orbit_eV_per_atom": -1.424, "band_gap_with_spin_orbit_eV": 0.0, "states_at_fermi_level_with_spin_orbit_per_eV_per_atom": 0.32, "dimensions_of_bonding": 3, "is_polar": false, "nearest_neighbours_Å": {"Li–Te": 3.08, "Pa–Te": 3.11, "Ca–Te": 3.13}, "neighbours": {"Li": "6 Te (2 at 3.08 and 4 at 3.10 Å) [LiTe₆ octahedron]", "Ca1": "6 Te (4 at 3.13 and 2 at 3.14 Å) [CaTe₆ octahedron]", "Ca2": "6 Te (4 at 3.17 and 2 at 3.18 Å) [CaTe₆ octahedron, angles 87 to 93°]", "Pa": "6 Te (2 at 3.11 and 4 at 3.15 Å) [PaTe₆ octahedron]", "Te1": "1 Li at 3.08 Å, 3 Ca (2 at 3.13 and 1 at 3.18 Å) and 2 Pa at 3.15 Å", "Te2": "2 Li at 3.10 Å, 1 Pa at 3.11 Å and 3 Ca (1 at 3.14 and 2 at 3.17 Å)"}, "lowest_mixture_of_other_formulas": [{"formula": "CaTe", "space_group": "Fm-3m", "share_of_atoms": 0.5, "formation_energy_eV_per_atom": -1.927, "structure_is_from": "the Materials Project"}, {"formula": "Pa7Te12", "space_group": "P-6", "share_of_atoms": 0.293, "formation_energy_eV_per_atom": -1.039, "structure_is_by_analogy": true}, {"formula": "Li2Te", "space_group": "Fm-3m", "share_of_atoms": 0.188, "formation_energy_eV_per_atom": -1.178, "structure_is_from": "the Materials Project"}, {"formula": "Pa7Te", "space_group": "Fm-3m", "share_of_atoms": 0.019, "formation_energy_eV_per_atom": -0.245, "structure_is_from": "Alexandria"}], "energy_above_that_mixture_meV_per_atom": 56}, "notes_on_the_results": {"notes": ["The states at the Fermi level are averaged over about 0.1 eV. Its bands overlap so little that this average may be what gives it most of them, so they and the Sommerfeld coefficient are only rough.", "Through its 6 Te, Li shares edges with 2 Li, 6 Ca and 4 Pa, and corners with 6 Ca. Through its 6 Te, Ca1 shares edges with 4 Li, 6 Ca and 2 Pa, and corners with 6 Pa. Through its 6 Te, Ca2 shares edges with 2 Li, 6 Ca and 4 Pa, and corners with 6 Li. Through its 6 Te, Pa shares edges with 4 Li, 6 Ca and 2 Pa, and corners with 6 Ca.", "The moments on protactinium are the spins alone, without the orbital moment, which opposes the spin and is usually as large or larger. The real moments on protactinium, and their order, may be quite different, and in many such metals they vanish.", "It has no gap, as the valence and conduction bands overlap, by at least 0.15 eV. DFT can miss strong correlation in the 5f bands of protactinium, so the real states at the Fermi level may be quite different.", "With spin–orbit coupling it has no gap, as the valence and conduction bands overlap by at least 0.19 eV. Without it there is none, as they overlap by at least 0.15 eV. The two overlaps come from different k-points, so a change in them needn't all be the coupling's."]}, "run_times": {"relaxation_and_ground_state": ["The learned potential PET-MAD, first guess at the structure, which DFT may not use (8 atoms): 15 s on 4 vCPUs (AMD EPYC).", "r²SCAN+rVV10 single point, 2 runs (8 atoms): 18 s (120 k-points, light settings) and 36 s (36 k-points, spin-polarised) on 4 vCPUs (Intel Xeon).", "r²SCAN+rVV10 single point, 15 runs (spin-polarised): from 7 s (8 atoms, 140 k-points, light settings) to 57 s (16 atoms, 210 k-points) on 16 vCPUs, summing to 6.9 min.", "r²SCAN+rVV10 relaxation (8 atoms, 150 k-points, spin-polarised, 5 steps): 14 s on 16 vCPUs (AMD EPYC).", "r²SCAN+rVV10 single point (16 atoms, 64 k-points, spin-polarised, light settings): 81 s on 16 vCPUs (Intel Xeon).", "r²SCAN+rVV10 single point with band energies, 3 runs (16 atoms, 210 k-points, spin-polarised): from 83 s (bands at 11 k-points) to 2.1 min (bands at 162 k-points) on 16 vCPUs (Intel Xeon), summing to 5.1 min.", "r²SCAN+rVV10 single point with density of states (16 atoms, 40 k-points, 320-point k-mesh for the density of states, spin-polarised): 51 s on 16 vCPUs (Intel Xeon).", "r²SCAN+rVV10+SOC single point with density of states (16 atoms, 40 k-points, 320-point k-mesh for the density of states): 5.7 min on 16 vCPUs (Intel Xeon).", "r²SCAN+rVV10+SOC single point with band energies (16 atoms, 40 k-points, bands at 12 k-points): 43 s on 16 vCPUs (AMD EPYC).", "Together these used 5.7 vCPU-hours."]}}